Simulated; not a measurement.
{"formula": "InSb2O4Cl", "space_group": "P4/mmm", "property": "Mössbauer parameters", "of": {"nucleus": "121Sb"}, "method": {"name": "r²SCAN", "program": "dft", "known_error": "In our tests its isomer shifts missed 16 measured ones by 0.5 mm/s on average, and its quadrupole couplings missed 83 measured ones of various elements, three of them Sb's, by 10% in the median."}, "notes": ["The parameters are for atoms at rest. Velocities are for the γ ray of 37.13 keV. The coupling is eQVzz, for the ground level's tabulated quadrupole moment Q of −543 mb (Stone, IAEA, INDC(NDS)-0833, 2021).", "The isomer shift is against InSb, from the density at the nucleus by a straight line that is fitted to the measured shifts of 16 sites. In our tests that line put InSb itself at +0.47 mm/s, and not at zero. How well it ranks similar crystals hasn't been tested.", "Spin–orbit coupling is left out, which can move the gradients at and beside In and Sb. In our tests it moved some heavy elements' by next to nothing, and Bi's in Bi₂Se₃ by over half.", "The remaining notes are on the crystal's structure and ground state.", "The gap of an oxide of Zn, Cd, In or tetravalent Sn in r²SCAN is often half the real one."], "values": {"sites": {"Sb": {"isomer_shift_mm_per_s": -6.39, "quadrupole_coupling_mm_per_s": 8.95, "Vzz_1e21_V_per_m2": -20.4, "asymmetry": 0, "Vzz_axis": "along c"}}}, "structure": {"cell": {"a": 3.721, "c": 8.759}, "sites": [["In", "1a", 0, 0, 0], ["Sb", "2h", 0.5, 0.5, 0.2749], ["O", "4i", 0, 0.5, 0.1529], ["Cl", "1b", 0, 0, 0.5]], "relaxed_in": "r²SCAN", "starting_structure": "a calculated one, made by putting other elements into a structure from the Materials Project or the Crystallography Open Database and relaxing it with the learned potential PET-OMat"}, "ground_state": {"method": "r²SCAN", "program": "dft", "energy_above_hull_meV_per_atom": 16, "magnetic_order": "none"}, "notes_on_the_results": {"notes": ["By Löwdin's projections, Sb's valence shell holds 1.76 s and 1.83 p electrons, of which the p orbital along the axis of Vzz holds 0.76 electrons, and the two across it 0.54 each on average. These counts move charge from anions to cations, so they compare only between sites with like neighbours, and to about 0.03 electron. In our tests such counts followed large changes of a gradient, but not always those of about 10%. In a few test crystals an s electron was worth about −19 mm/s of shift, and a p electron +1."]}, "run_times": {"this_property": ["r²SCAN single point with electric field gradients (8 atoms, 294 k-points): 9 s on 4 vCPUs (Intel Xeon).", "r²SCAN single point (8 atoms, 294 k-points): 9 s on 4 vCPUs (Intel Xeon).", "Together these used 72 vCPU-seconds."]}}